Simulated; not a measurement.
{"formula": "ZnCrTeO6", "space_group": "P-31c", "property": "electronic permittivity and Born charges", "method": {"name": "HSE06 perturbation theory, with the ions held, on the structure from r²SCAN, in its magnetic order and averaged over that order's domains", "program": "dft", "known_error": "In our tests of HSE06 on 15 magnetic insulators, beside four in which it gave no value or didn't finish, the electronic permittivity was typically 6% from the measured one, and no crystal's mean error was much over 10%, except in two compounds of Eu, whose values were 20 and 51% too high."}, "notes": ["The indices and the reflectance, at normal incidence, hold well below the gap and above the vibrations, and the polarisability is by Clausius and Mossotti's relation. A single permittivity is a mean over directions, and the single index and the reflectance follow from the mean electronic permittivity. The principal indices are listed lowest first, and the birefringence is their spread.", "Tensors have x along a and y in the plane of a and b, and a Born tensor is that of the atom at its site's listed position, with a row for each direction of the field.", "The structure's stability wasn't tested in HSE06.", "The values leave out spin–orbit coupling.", "The remaining notes are on the crystal's structure and ground state.", "r²SCAN can choose the wrong magnetic order, or give one to a crystal that really has none."], "caution": "Some of these results are doubtful; see the notes after them.", "values": {"electronic_permittivity": 4.79, "refractive_index": 2.19, "principal_refractive_indices": [1.953, 2.298, 2.298], "birefringence": 0.345, "reflectance_below_the_gap": 0.139, "electronic_polarisability_Å3_per_formula_unit": 13.0, "electronic_permittivity_tensor": [[5.28, 0, 0], [0, 5.28, 0], [0, 0, 3.81]], "born_charges_e": [{"site": "Zn", "mean": 2.83, "tensor": [[2.64, 0.16, 0], [-0.16, 2.64, 0], [0, 0, 3.21]]}, {"site": "Cr", "mean": 4.49, "tensor": [[5.24, 0, 0], [0, 5.24, 0], [0, 0, 3.0]]}, {"site": "Te", "mean": 5.2, "tensor": [[6.3, 0, 0], [0, 6.3, 0], [0, 0, 2.99]]}, {"site": "O", "mean": -2.09, "tensor": [[-2.43, -0.61, -0.08], [-0.68, -2.29, -0.63], [0.07, -0.64, -1.53]]}]}, "structure": {"cell": {"a": 5.012, "c": 8.952}, "sites": [["Zn", "2b", 0, 0, 0], ["Cr", "2c", "1/3", "2/3", 0.25], ["Te", "2d", "2/3", "1/3", 0.25], ["O", "12i", 0.0026, 0.3572, 0.134]], "relaxed_in": "r²SCAN", "starting_structure": "a calculated one from the Alexandria database"}, "ground_state": {"method": "r²SCAN", "program": "dft", "energy_above_hull_meV_per_atom": 62, "magnetic_order": "ferromagnetic"}, "notes_on_the_results": {"notes": ["Where the gap without exact exchange is narrow or closed, as it is here, HSE06's electronic permittivity can be far off.", "The remaining notes are on the crystal's structure and ground state.", "A distortion to a lower symmetry strains the crystal by up to 1.3% and shifts atoms by up to 0.08 Å, which is averaged out in the structure that is given.", "Without a U, the gap in r²SCAN of a compound with moments on an open d shell can be several times too narrow."]}, "run_times": {"this_property": ["HSE06 single point (18 atoms, 48 k-points, spin-polarised): 49 s on 16 vCPUs (AMD EPYC).", "HSE06 DFPT permittivity and Born charges with their ground state (18 atoms, 48 k-points, further k-points of its own for the field's response, spin-polarised): 5.3 min on 32 vCPUs (AMD EPYC).", "Together these used 3.0 vCPU-hours."]}}